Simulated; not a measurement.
{"formula": "AgCdInS3", "space_group": "Cm", "property": "electric field gradients and quadrupole couplings", "method": {"name": "r²SCAN+rVV10", "program": "dft", "known_error": "In our tests on 74 crystals, 83 quadrupole couplings of various elements lay typically 10% from the measured ones, and within 25% four times in five, though small ones can be far off."}, "notes": ["The gradients are for atoms at rest. Vzz is the tensor's principal value of largest size. A coupling is the size of eQVzz/h, for the isotope's tabulated quadrupole moment Q (Stone, IAEA, INDC(NDS)-0833, 2021). A site's number counts its element's sites in the structure's order.", "Spin–orbit coupling is left out, which can move the gradients at and beside In. In our tests it moved some heavy elements' by next to nothing, and Bi's in Bi₂Se₃ by over half.", "The remaining notes are on the crystal's structure and ground state.", "r²SCAN+rVV10 puts Cu's and Ag's filled d levels too high, so such a compound's gap is typically 0.6 to 1.1 eV too narrow, and can close."], "caution": "Some of these results are doubtful; see the notes after them.", "structure": {"cell": {"a": 13.644, "b": 4.071, "c": 5.881, "beta": 115.64}, "sites": [["Ag", "2a", 0, 0, 0], ["Cd", "2a", 0.3357, 0, 0.3373], ["In", "2a", 0.6627, 0, 0.651], ["S", "2a", 0.167, 0, 0.9071], ["S", "2a", 0.5003, 0, 0.2549], ["S", "2a", 0.829, 0, 0.5848]], "relaxed_in": "r²SCAN+rVV10", "starting_structure": "a calculated one, made by putting other elements into a structure from the Materials Project or the Crystallography Open Database and relaxing it with the learned potential PET-OMat"}, "values": {"sites": {"Ag": {"Vzz_1e21_V_per_m2": 2.56, "asymmetry": 0.24}, "Cd": {"Vzz_1e21_V_per_m2": -3.81, "asymmetry": 0.95}, "In": {"Vzz_1e21_V_per_m2": -6.75, "asymmetry": 0.26, "Vzz_axis": "at 19° to its shortest bond (to S)", "isotope": "115In", "quadrupole_coupling_size_MHz": 126, "highest_NQR_line_MHz": 20.9}, "S1": {"Vzz_1e21_V_per_m2": -6.04, "asymmetry": 0.8, "isotope": "33S", "quadrupole_coupling_size_MHz": 10.1, "highest_NQR_line_MHz": 5.59}, "S2": {"Vzz_1e21_V_per_m2": 6.97, "asymmetry": 0.85, "isotope": "33S", "quadrupole_coupling_size_MHz": 11.7, "highest_NQR_line_MHz": 6.51}, "S3": {"Vzz_1e21_V_per_m2": 5.22, "asymmetry": 0.47, "isotope": "33S", "quadrupole_coupling_size_MHz": 8.76, "highest_NQR_line_MHz": 4.54}}}, "ground_state": {"method": "r²SCAN+rVV10", "program": "dft", "energy_above_hull_meV_per_atom": 20, "magnetic_order": "none"}, "notes_on_the_results": {"notes": ["By Löwdin's projections, In's p orbital along the axis of Vzz holds 0.54 electrons, and the two across it 0.51 each on average. These counts move charge from anions to cations, so they compare only between sites with like neighbours, and to about 0.03 electron. So small an imbalance says little about the gradient.", "Where the asymmetry is near 1, Vzz's sign and axis say little."]}, "run_times": {"this_property": ["r²SCAN+rVV10 single point with electric field gradients (6 atoms, 243 k-points): 13 s on 4 vCPUs (AMD EPYC).", "r²SCAN+rVV10 single point (6 atoms, 243 k-points): 16 s on 4 vCPUs (AMD EPYC).", "Together these used 1.9 vCPU-minutes."]}}